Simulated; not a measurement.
{"formula": "AgInTeS", "space_group": "I2_12_12_1", "property": "surface energy and band edges", "of": {"face": "(1 0 1)", "terminations": ["Te, with In at 0.77 Å beneath it as cut", "Ag, with S at 0.85 Å beneath it as cut"]}, "method": {"name": "r²SCAN+rVV10 on a slab, with HSE06 for the band edges that are marked so", "program": "dft", "known_error": "In our tests on ten faces, ionisation energies were on average 0.4 eV off in HSE06 and 0.8 in r²SCAN, and up to 1.1 and 1.7 too low (MgO), and seven faces' affinities 0.3 and 0.4 eV off on average, and up to 0.9 and 1.2; the surface energy is untested."}, "notes": ["The cut breaks 4.7 Ag–Te (2.81 Å), 2.4 Ag–S (2.55 Å) and 2.4 In–S (2.51 Å) bonds per nm², for the two new faces together.", "The slab's two sides differ, so its energy and stress are their means, and any pair of numbers is in the order of the terminations.", "The slab is bare and stoichiometric. A learned potential (PET-OMat) chose its cut and starting positions, from which r²SCAN+rVV10 relaxed it, with its middle held. A reconstruction may have been missed.", "The remaining notes are on the crystal's structure and ground state.", "r²SCAN+rVV10 puts Cu's and Ag's filled d levels too high, so such a compound's gap is typically 0.6 to 1.1 eV too narrow, and can close.", "With spin–orbit coupling a gap in r²SCAN+rVV10 is usually too narrow, so it needn't be nearer the real one than the gap without."], "caution": "Some of these results are doubtful; see the notes after them.", "structure": {"cell": {"a": 6.017, "b": 6.318, "c": 11.949}, "sites": [["Ag", "4c", 0, 0.25, 0.0927], ["In", "4c", 0, 0.25, 0.6194], ["Te", "4a", 0.7733, 0, 0.25], ["S", "4b", 0.25, 0.975, 0]], "relaxed_in": "r²SCAN+rVV10", "starting_structure": "a calculated one, made by putting other elements into a structure from the Materials Project or the Crystallography Open Database and relaxing it with the learned potential PET-OMat", "slab": {"atoms": 32, "thickness_A": 21.5, "surface_cell": {"a": 6.32, "b": 7.4, "gamma": 115.3}}}, "values": {"mean_surface_energy_J_per_m2": 0.45, "ionisation_energy_eV": [5.51, 5.59], "electron_affinity_eV": [4.8, 4.87], "ionisation_energy_hse06_eV": [5.8, 5.86], "electron_affinity_hse06_eV": [4.6, 4.66], "mean_tensile_surface_stress_averaged_over_directions_N_per_m": 0.0, "outer_atoms_move_out_from_slab_middle_A": [{"Te": 0.02}, {"Ag": -1.11}]}, "ground_state": {"method": "r²SCAN+rVV10", "program": "dft", "energy_above_hull_meV_per_atom": 44, "magnetic_order": "none"}, "notes_on_the_results": {"notes": ["Relaxing moves Ag atoms by up to 1.2 Å, so the values are of a face that has rearranged, and may no longer end as it was cut.", "The values leave out spin–orbit coupling, which takes the crystal's gap from 0.72 to 0.60 eV, and can move both band edges."]}, "run_times": {"this_property": ["The learned potential PET-OMat, first guess at the structure, which DFT may not use (8 atoms): 13 s on 4 vCPUs (AMD EPYC).", "The learned potential PET-OMat, screening and relaxations of candidate slabs, 3 runs (at most 128 atoms): from 72 s (1 face) to 4.5 min (14 faces) on 16 vCPUs (AMD EPYC), summing to 7.2 min.", "r²SCAN+rVV10 single point, 12 runs: from 11 s (16 atoms, 105 k-points) to 68 s (40 atoms, 16 k-points, cell with vacuum) on 16 vCPUs, summing to 7.2 min.", "r²SCAN+rVV10 single point, 3 runs (8 atoms): from 24 s (128 k-points) to 40 s (140 k-points) on 4 vCPUs (Intel Xeon), summing to 1.7 min.", "r²SCAN+rVV10 relaxation in a fixed cell, 6 runs (cell with vacuum): from 22 s (24 atoms, 9 k-points, 7 steps) to 92 s (48 atoms, 8 k-points, 9 steps) on 16 vCPUs, summing to 5.8 min.", "r²SCAN+rVV10 single point with band energies, 2 runs (bands at 20 k-points, cell with vacuum): 2.0 min (32 atoms, 20 k-points) and 2.3 min (40 atoms, 16 k-points) on 16 vCPUs (Intel Xeon).", "r²SCAN+rVV10 single point with band energies (8 atoms, 75 k-points, bands at 1 k-point): 14 s on 4 vCPUs (Intel Xeon).", "HSE06 single point with band energies (8 atoms, 75 k-points, bands at 2 k-points): 15 s on 16 vCPUs (AMD EPYC).", "HSE06 single point (8 atoms, 75 k-points): 45 s on 16 vCPUs (AMD EPYC).", "HSE06 single point, 2 runs (24 atoms, 9 k-points, cell with vacuum): 1.9 to 2.1 min each on 16 vCPUs (Intel Xeon).", "Together these used 8.0 vCPU-hours.", "These runs were for 4 cuts of its faces together."]}}